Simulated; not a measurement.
{"formula": "Ba2Bi2Si4O13", "space_group": "C2/c", "property": "electric field gradients and quadrupole couplings", "method": {"name": "r²SCAN", "program": "dft", "known_error": "In our tests on 74 crystals, 83 quadrupole couplings of various elements lay typically 10% from the measured ones, and within 25% four times in five, though small ones can be far off."}, "notes": ["The gradients are for atoms at rest. Vzz is the tensor's principal value of largest size. A coupling is the size of eQVzz/h, for the isotope's tabulated quadrupole moment Q (Stone, IAEA, INDC(NDS)-0833, 2021, and for Bi arXiv:2503.19488). A site's number counts its element's sites in the structure's order. The gradients are calculated with harder PAW data than usual, which can change the gradients at elements other than Bi by about a tenth.", "Spin–orbit coupling is left out, which can move the gradients at and beside Bi. In our tests it moved some heavy elements' by next to nothing, and Bi's in Bi₂Se₃ by over half.", "The remaining notes are on the crystal's structure and ground state.", "With spin–orbit coupling a gap in r²SCAN is usually too narrow, so it needn't be nearer the real one than the gap without."], "caution": "Some of these results are doubtful; see the notes after them.", "structure": {"cell": {"a": 13.244, "b": 5.481, "c": 17.111, "beta": 102.69}, "sites": [["Ba", "8f", 0.1763, 0.0057, 0.3273], ["Bi", "8f", 0.1205, 0.0425, 0.0777], ["Si", "8f", 0.061, 0.4435, 0.6793], ["Si", "8f", 0.1318, 0.4673, 0.4516], ["O", "4e", 0, 0.6308, 0.25], ["O", "8f", 0.0248, 0.391, 0.9044], ["O", "8f", 0.1052, 0.2819, 0.1897], ["O", "8f", 0.1083, 0.1783, 0.4555], ["O", "8f", 0.152, 0.2449, 0.6844], ["O", "8f", 0.1694, 0.4073, 0.0381], ["O", "8f", 0.2124, 0.4946, 0.8915]], "relaxed_in": "r²SCAN", "starting_structure": "a guess, made by putting other elements into another crystal's structure, and relaxing or resizing it with learned potentials"}, "values": {"sites": {"Ba": {"Vzz_1e21_V_per_m2": -12.3, "asymmetry": 0.78, "isotope": "137Ba", "quadrupole_coupling_size_MHz": 70.4, "highest_NQR_line_MHz": 38.6}, "Bi": {"Vzz_1e21_V_per_m2": -25.4, "asymmetry": 0.44, "Vzz_axis": "at 18° to its shortest bond (to O)", "isotope": "209Bi", "quadrupole_coupling_size_MHz": 260, "highest_NQR_line_MHz": 42.6}, "Si1": {"Vzz_1e21_V_per_m2": 2.74, "asymmetry": 0.8}, "Si2": {"Vzz_1e21_V_per_m2": 2.56, "asymmetry": 0.84}, "O1": {"Vzz_1e21_V_per_m2": 7.89, "asymmetry": 0.3, "isotope": "17O", "quadrupole_coupling_size_MHz": 4.88, "highest_NQR_line_MHz": 1.44}, "O2": {"Vzz_1e21_V_per_m2": 7.44, "asymmetry": 0.55, "isotope": "17O", "quadrupole_coupling_size_MHz": 4.61, "highest_NQR_line_MHz": 1.31}, "O3": {"Vzz_1e21_V_per_m2": 4.56, "asymmetry": 0.31, "isotope": "17O", "quadrupole_coupling_size_MHz": 2.83, "highest_NQR_line_MHz": 0.832}, "O4": {"Vzz_1e21_V_per_m2": 4.34, "asymmetry": 0.61, "isotope": "17O", "quadrupole_coupling_size_MHz": 2.69, "highest_NQR_line_MHz": 0.758}, "O5": {"Vzz_1e21_V_per_m2": 4.0, "asymmetry": 0.89, "isotope": "17O", "quadrupole_coupling_size_MHz": 2.48, "highest_NQR_line_MHz": 0.668}, "O6": {"Vzz_1e21_V_per_m2": 5.98, "asymmetry": 0.81, "isotope": "17O", "quadrupole_coupling_size_MHz": 3.7, "highest_NQR_line_MHz": 1.01}, "O7": {"Vzz_1e21_V_per_m2": 7.03, "asymmetry": 0.59, "isotope": "17O", "quadrupole_coupling_size_MHz": 4.35, "highest_NQR_line_MHz": 1.23}}}, "ground_state": {"method": "r²SCAN", "program": "dft", "energy_above_hull_meV_per_atom": 0, "magnetic_order": "none"}, "notes_on_the_results": {"notes": ["By Löwdin's projections, Bi's p orbital along the axis of Vzz holds 0.55 electrons, and the two across it 0.48 each on average. These counts move charge from anions to cations, so they compare only between sites with like neighbours, and to about 0.03 electron. In our tests an imbalance of under 0.2 electron followed the gradient poorly.", "Where the asymmetry is near 1, Vzz's sign and axis say little.", "The remaining notes are on the crystal's structure and ground state.", "The ground state's band edges weren't searched for again with spin–orbit coupling, so its gap with that may be too wide.", "Without spin–orbit coupling, a wide gap in r²SCAN of an oxide of Bi is typically within about 10% of the measured edge of absorption."]}, "run_times": {"this_property": ["r²SCAN single point with electric field gradients (42 atoms, 80 k-points, 800 eV cutoff): 42 s on 16 vCPUs (AMD EPYC).", "r²SCAN single point (42 atoms, 80 k-points): 30 s on 16 vCPUs (AMD EPYC).", "Together these used 19 vCPU-minutes."]}}